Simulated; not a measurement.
{"formula": "YPd2Ga3", "space_group": "P6/mmm", "property": "Bader charges", "method": {"name": "r²SCAN, with Bader's analysis of the density", "program": "our DFT code", "known_error": "In our tests on over 100 crystals, our DFT code's and VASP's mean charges of an element differed by 0.01 e in the median, and by about 0.3 e at most, in perchlorates, where our DFT code's match a calculation with all the electrons."}, "notes": ["A Bader charge is not an oxidation state: in a salt it's usually smaller, and in an alloy it also counts how the atoms share the space.", "Our own script averages the atoms' charges, and gives any maximum of the density on a bond between two like atoms of a non-metal or metalloid to those atoms.", "Electrons between the atoms, as in an electride, count as an atom's unless the density has a maximum there."], "values": {"mean_charges_e": {"Y": 1.75, "Pd": -0.86, "Ga": -0.01}, "mean_basin_volumes_Å3": {"Y": 16.0, "Pd": 19.1, "Ga": 16.5}}, "structure": {"cell": {"a": 5.308, "c": 4.245}, "sites": [["Y", "1a", 0, 0, 0], ["Pd", "2c", "1/3", "2/3", 0], ["Ga", "3g", 0.5, 0, 0.5]], "relaxed_in": "r²SCAN", "starting_structure": "a calculated one from the Alexandria database"}, "ground_state": {"method": "r²SCAN", "program": "our DFT code", "energy_above_hull_meV_per_atom": 7, "magnetic_order": "none"}, "run_times": {"this_property": ["Our DFT code, r²SCAN single point with Bader charges (6 atoms, 1,200 k-points): 17 s on 4 vCPUs (AMD EPYC)."]}}